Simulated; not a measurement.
{"formula": "Rb2Y2UTe6", "space_group": "C2/m", "property": "band gap", "method": {"name": "HSE06, without phonons or spin–orbit coupling", "program": "dft", "known_error": "We have no test on such magnets, and in our tests on four magnetic dioxides of actinides HSE06 missed the measured gap by 0.3 eV on average."}, "notes": ["Whether the gap is direct is judged in the zone of the magnetic cell, which is twice as large as the crystal's primitive cell and folds its bands.", "Spin–orbit coupling, which is left out, splits a partly filled f shell, and may change this gap markedly.", "The remaining notes are on the crystal's structure and ground state.", "A partly filled 5f shell has several states in r²SCAN, and a calculation can end in one that is up to 0.1 eV per atom above the lowest, with another gap and another ranking of the magnetic orders.", "The ground state's moments on uranium are the spins alone, without the orbital moments that spin–orbit coupling brings. The real moments on uranium, and their order, may be quite different, or they may vanish.", "r²SCAN+rVV10 can choose the wrong magnetic order, or give one to a crystal that really has none."], "caution": "The crystal's structure or ground state is in some doubt; see the notes after the results.", "structure": {"cell": {"a": 7.632, "b": 13.227, "c": 9.017, "beta": 106.51}, "sites": [["Rb", "4g", 0, 0.1668, 0], ["Y", "4h", 0, 0.3322, 0.5], ["U", "2c", 0, 0, 0.5], ["Te", "4i", 0.266, 0, 0.2992], ["Te", "8j", 0.2354, 0.1645, 0.7025]], "relaxed_in": "r²SCAN+rVV10", "starting_structure": "a calculated one from the Alexandria database"}, "values": {"band_gap_eV": 1.93, "gap_type": "indirect", "least_direct_gap_eV": 1.98, "band_gap_with_spin_orbit_eV": null}, "ground_state": {"method": "r²SCAN+rVV10", "program": "dft", "energy_above_hull_meV_per_atom": 34, "band_gap_eV": 0.78, "band_gap_with_spin_orbit_eV": 0.57, "magnetic_order": "antiferromagnetic"}, "notes_on_the_results": {"notes": ["HSE06 with spin–orbit coupling isn't set up here for magnets. The change that the coupling makes in r²SCAN+rVV10 would leave a gap of 1.73 eV, but what it does to this partly filled shell there needn't hold in HSE06.", "The remaining notes are on the crystal's structure and ground state.", "The ground state's band edges weren't searched for again with spin–orbit coupling, so its gap with that may be too wide."]}, "run_times": {"this_property": ["HSE06 single point with band energies, with its SCF unconverged, 2 runs (22 atoms, 8 k-points, bands at 4 k-points, spin-polarised): 2.2 to 5.5 min each on 32 vCPUs.", "PBEsol+U single point, 2 runs (22 atoms, 4 k-points, spin-polarised): 35 s to 5.3 min each on 4 vCPUs (AMD EPYC).", "PBEsol+U search for the lowest filling of the orbitals (22 atoms, 4 k-points, spin-polarised, light settings): 5.5 min on 4 vCPUs (AMD EPYC).", "HSE06 single point with band energies (22 atoms, 8 k-points, bands at 4 k-points, spin-polarised): 39 min on 32 vCPUs (AMD EPYC).", "Together these used 25 vCPU-hours."]}}